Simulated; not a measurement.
{"property": "core-level binding energies and their shifts (XPS)", "surface": "α-cristobalite SiO₂(101) with 4.9 single silanols per nm²", "species": "What this step leaves on the surface.", "step": "Inhibitor's displacement, on α-cristobalite SiO₂(101) with 4.9 single silanols per nm²: first SiMe₃(NMe₂) binds at O–H and loses NMe₂ as HNMe₂; and in this step ZrCl₄ displaces the grafted silyl group, which leaves with Cl", "equation": "O–SiMe₃* + ZrCl₄ → O–ZrCl₃* + SiMe₃Cl", "notation": "A star marks what is bound to the surface. The atoms before a grafted atom count the surface's hydrogens that its ligands have taken, and it may be bonded to more. Me is methyl and NMe₂ is dimethylamido.", "molecules": ["SiMe₃(NMe₂), (dimethylamino)trimethylsilane (DMATMS)", "ZrCl₄, zirconium tetrachloride"], "structure_from": "r²SCAN+rVV10 in our DFT code relaxed it, after a search with a learned potential. In that functional the step's energy is -0.32 eV, where a negative one is downhill. That doesn't show that the step occurs, and the product may have lower forms.", "series": ["Core levels after a step on α-cristobalite SiO₂(101) with 4.9 single silanols per nm²: first SiMe₃(NMe₂) binds at O–H and loses NMe₂ as HNMe₂; and in this step MCl₄ displaces the grafted silyl group, which leaves with Cl, changing the central atom M", "Core levels after a step on α-cristobalite SiO₂(101) with 4.9 single silanols per nm²: first SiMe₃(NMe₂) binds at O–H and loses NMe₂ as HNMe₂; and in this step ZrL₄ displaces the grafted silyl group, which leaves with L, changing the ligand L"], "slab": "The slab was cut from the bulk crystal, with two sheets of tetrahedra. Its lowest layers are held at the bulk's places, and their cut bonds are capped with H. Its top was annealed with the learned potential PET-MAD-S 1.6, and r²SCAN+rVV10 then chose among several forms. Here its cell has 64 O, 32 Si, 15 H, Zr and 3 Cl in all, on 1.63 nm², which makes 0.61 of the added species per nm².", "definition": "A binding energy is the energy that takes one electron out of that atom's core shell, with the other electrons relaxed and the nuclei held, as in the main line of an X-ray photoelectron spectrum (XPS). It counts from the clean face's vacuum level, with the substrate's own lines held where they are on the clean face, as spectra are aligned in practice. A measured spectrum counts from the sample's Fermi level, and so lies several eV lower, so it's the distances between the lines here, the substrate's included, that compare with one. A shift is this line less the other, so that a positive one is a higher binding energy. Its initial-state part is the change in the depth of the shell's Kohn–Sham level without a hole, and its final-state part is the rest, which is negative where the hole is better screened. Satellites, multiplets and vibrations are left out.", "method": "Plane-wave PAW DFT in VASP 6.6.1, in r²SCAN, HSE06 and PBEsol, all on that one structure, with a cutoff of 450 eV, real-space projectors, Gaussian smearing of 0.05 eV, the Γ point, and the Coulomb kernel cut off across the vacuum. The PAW files are O, Si_GW, H, Zr_sv and Cl_GW. Each energy is the difference of two self-consistent total energies, with and without the hole (ΔSCF). The hole is spherical and has no spin, and the rest of the core is frozen. The runs have no spin. The electron leaves the slab. Our own classical correction turns the thin slab, with a hole in every cell, into a thick solid with one hole. It treats the hole as a charge in a layered dielectric (after Komsa and Pasquarello, Phys. Rev. Lett. 110, 095505, 2013), whose permittivity is the slab's own answer to a field in r²SCAN. With a hole the bands' fillings are held, with few or no empty bands, so VASP's warnings of too few bands and of their order are expected. The energy is minimised until a step gains under 3 meV, or for at most 16 steps (twice, if those still gain over 30), in PBEsol from the ground state's orbitals, and then in each other functional from the last one's. That aims at the state which grows out of the ground state, though where the hole pulls an empty level down, electrons can drift into it. Charges are Bader's, from critic2, and count the hole's own. They're only a rough guide to a shift, since a hole makes its atom's basin swell, and the border between two atoms of one element moves easily. So a species' gain of Bader electrons overstates what the hole draws from the slab, most of all where its atom is bonded to the surface. A bond here is a distance within about 0.4 Å of the sum of two covalent radii.", "scale": "The calculation gives only differences, so each functional is made to match one measured line of each element, which no shift depends on: Zr 3d5/2 at 178.8 eV from the Fermi level in zirconium (as given by the X-Ray Data Booklet), with HSE06 made to match r²SCAN on ZrCl4 gas instead; Cl 2p3/2 at 207.39 eV in HCl gas (as given by Beach, 1985); O 1s at 539.9 eV in H2O gas (as given by Ozaki et al., 2016); Si 2p3/2 at 107.1 eV in SiH4 gas (our estimate from the 107.3 eV that Ozaki et al., 2016 give for Si 2p, which we take for the doublet's centre). ", "known_errors": "Our lab check was on OH, water and small molecules on oxides, half of them on TiO₂. r²SCAN missed 14 measured shifts between two lines of one element in one sample by 0.30 eV on average, or 11% of their mean size (HSE06 by 0.31 eV and PBEsol by 0.29 eV), and by 1.1 at most, and had the right sign in 14 of the 14 of 0.2 eV or more. It missed 4 distances between lines of unlike elements by 0.34 eV on average, or 0.16% (HSE06 by 0.26 eV and PBEsol by 0.53 eV), and by 0.5 at most. That met our own marks. It had no case like this one, with such a species on this sort of substrate, so these values' errors may be larger. A transition metal's own line in a compound is less sure: r²SCAN missed 6 measured shifts of Ti, Cr, Fe and Co between gases by 0.45 eV on average, or 18% (HSE06 by 0.30 eV). The scale of Zr is set in a metallic crystal, and carries over to other materials less well. On such scales r²SCAN's binding energies of gases were off from measurements by -0.1 to +0.1 eV for Sn, -1.2 to -0.3 eV for Ti, -1.1 to -0.3 eV for Cr, +0.3 to +0.4 eV for Fe and +0.2 to +0.9 eV for Co (at most 0.3%), and no other element was tested. A distance between such a line and another element's has that error too, and shifts between like compounds should be surer. On the molecules by which we chose the PAW files, r²SCAN's shifts differed on average from those of all-electron PySCF, whose whole core relaxes, by 0.05 eV for Zr (2%; 4 molecules; 0.05 eV in the final-state part alone), 0.09 eV for Cl (3%; 7 molecules; 0.03 eV in the final-state part alone), 0.03 eV for O (2%; 8 molecules; 0.05 eV in the final-state part alone) and 0.18 eV for Si (7%; 6 molecules; 0.11 eV in the final-state part alone). In tests on a few insulators and semiconductors, a line moved by 0.03 eV on average and 0.16 at most with the holes twice as far apart, at the same coverage (21 holes, in PBEsol); by 0.03 eV on average and 0.10 at most with a thicker slab (9 holes, in PBEsol); by 0.01 eV on average and 0.08 at most with a finer k-mesh (15 holes, in PBEsol); by 0.03 eV on average and 0.13 at most with a cutoff of 600 eV and exact projectors (9 holes, in r²SCAN). Between our thin slabs of one compound, the distance of the substrate's own lines from each other varies by up to about 0.4 eV (0.7 in SrTiO₃). No shift of a surface species from a free molecule was checked against measurements, and such a one also has the error of the face's vacuum level. The lines are for this coverage, and include the field of the species in the other cells. In three PBEsol tests outside metals, a quarter of the coverage moved a line by 0.14 to 0.37 eV, or 14 to 27% of the species' change to the vacuum level. A line also depends on its structure: bonds 0.02 Å shorter moved one molecule's Hf 4f by 0.22 eV.", "substrate": {"about": "Its own lines are of a hole on one atom near the clean slab's middle, which is only 4 Å under its outermost atoms, moved by their initial-state shifts to the mean of that element's atoms there.", "binding_energy_eV": {"Si 2p3/2": {"r²SCAN": 108.64, "HSE06": 108.69, "PBEsol": 108.4}, "O 1s": {"r²SCAN": 537.97, "HSE06": 537.95, "PBEsol": 537.94}}, "electronic_permittivity_in_the_slab's_middle_in_r²SCAN": 2.2, "change_of_the_vacuum_level_from_the_clean_face's_in_r²SCAN_eV": 0.39}, "lines": [{"line": "Zr 3d5/2", "atom": "Zr1", "which_is": "Zr in Cl3Zr, bonded to 3 Cl, and to 2 O of the surface", "atoms_like_it_with_itself": 1, "bond_lengths_ang": {"Cl": [2.35, 2.38, 2.41], "surface O": [1.93, 2.38]}, "height_over_the_clean_face's_outermost_heavy_atom_ang": 1.2, "binding_energy_eV": {"r²SCAN": 188.46, "HSE06": 188.5, "PBEsol": 188.03}, "shifts": [{"from": "free ZrCl4's Zr bonded to 4 Cl", "eV": {"r²SCAN": -0.89, "HSE06": -0.85, "PBEsol": -0.92}, "initial-state_part_in_r²SCAN_eV": -0.32, "final-state_part_in_r²SCAN_eV": -0.57}], "in_r²SCAN": {"bader_charge_without_and_with_the_hole_e": [2.48, 2.46], "species'_gain_of_bader_electrons_with_the_hole": 0.33, "correction_for_the_hole's_images_already_included_eV": 2.21}}, {"line": "Cl 2p3/2", "atom": "Cl2", "which_is": "Cl in Cl3Zr, bonded to Zr", "atoms_like_it_with_itself": 3, "bond_lengths_ang": {"Zr": [2.41]}, "hydrogen_bonds": ["accepted from O, 2.25 Å from the H"], "height_over_the_clean_face's_outermost_heavy_atom_ang": 1.5, "binding_energy_eV": {"r²SCAN": 204.75, "HSE06": 204.78, "PBEsol": 204.76}, "shifts": [{"from": "free ZrCl4's Cl bonded to Zr", "eV": {"r²SCAN": -1.25, "HSE06": -1.24, "PBEsol": -1.25}, "initial-state_part_in_r²SCAN_eV": -0.61, "final-state_part_in_r²SCAN_eV": -0.64}], "in_r²SCAN": {"bader_charge_without_and_with_the_hole_e": [-0.64, 0.08], "species'_gain_of_bader_electrons_with_the_hole": 0.16, "range_of_the_like_atoms'_initial-state_shifts_from_this_one_eV": [-0.25, 0.09], "correction_for_the_hole's_images_already_included_eV": 2.21}}, {"line": "O 1s", "atom": "O3", "which_is": "surface O bonded to H and Si, and to Zr of the species", "atoms_like_it_with_itself": 1, "bond_lengths_ang": {"H": [0.97], "Si": [1.67], "species Zr": [2.38]}, "hydrogen_bonds": ["donated to O, 2.19 Å from the H"], "height_over_the_clean_face's_outermost_heavy_atom_ang": 0.0, "binding_energy_eV": {"r²SCAN": 539.27, "HSE06": 539.29, "PBEsol": 539.16}, "shifts": [{"from": "the substrate's own line", "eV": {"r²SCAN": 1.29, "HSE06": 1.34, "PBEsol": 1.22}, "initial-state_part_in_r²SCAN_eV": 1.18, "final-state_part_in_r²SCAN_eV": 0.11}], "in_r²SCAN": {"bader_charge_without_and_with_the_hole_e": [-1.48, -0.92], "correction_for_the_hole's_images_already_included_eV": 2.07}}, {"line": "O 1s", "atom": "O4", "which_is": "surface O bonded to Si, and to Zr of the species", "atoms_like_it_with_itself": 1, "bond_lengths_ang": {"Si": [1.62], "species Zr": [1.93]}, "height_over_the_clean_face's_outermost_heavy_atom_ang": -0.3, "binding_energy_eV": {"r²SCAN": 537.24, "HSE06": 537.22, "PBEsol": 537.25}, "shifts": [{"from": "the substrate's own line", "eV": {"r²SCAN": -0.73, "HSE06": -0.73, "PBEsol": -0.69}, "initial-state_part_in_r²SCAN_eV": 0.03, "final-state_part_in_r²SCAN_eV": -0.76}], "in_r²SCAN": {"bader_charge_without_and_with_the_hole_e": [-1.43, -0.83], "correction_for_the_hole's_images_already_included_eV": 2.09}}], "agreement_of_the_functionals": {"shifts_whose_sign_they_agree_on": 4, "shifts_whose_sign_they_disagree_on": 0, "their_mean_span": "0.06 eV, or 6% of the shifts' mean size"}, "clean_face's_top_atoms'_binding_energies_in_r²SCAN_eV": ["O bonded to H and Si, 0.3 Å deep: 538.52", "O bonded to 2 Si, 1.3 Å deep: 538.13", "O bonded to 2 Si, 1.9 Å deep: 538.04", "O bonded to 2 Si, 2.9 Å deep: 537.98"], "structure": {"about": "In Å, with z along the outward normal. The atoms with lines are numbered, and the rest of the species and the slab's nearest atoms follow.", "cell_ang": [[12.857, 0.0, 0.0], [-2.052, 12.692, 0.0], [0.0, 0.0, 21.0]], "atoms": ["Zr1 0.00 0.00 0.00", "Cl2 0.90 2.22 0.26", "O3 2.00 -0.17 -1.29", "O4 -1.05 -0.36 -1.58", "Cl -1.76 0.31 1.53", "Cl 0.92 -1.98 0.95", "H 2.34 -1.09 -1.25", "Si -1.43 -0.97 -3.03", "Si 2.36 0.65 -2.69", "H -1.01 3.06 -0.55", "O 1.03 1.50 -3.01", "H 1.93 -3.54 -0.87", "O -0.94 0.11 -4.14", "O 2.59 -0.48 -3.81", "O -0.62 -2.36 -3.19", "O -2.99 -1.32 -3.24", "O 3.63 1.63 -2.56", "O 2.33 -3.24 -1.69", "O -1.74 3.28 -1.15", "Si -0.16 1.53 -4.11", "O 4.75 -1.68 -2.98"]}, "run_times": ["the ground state of a slab in VASP, in PBEsol and then r²SCAN and then HSE06, with its answer to a field (115 atoms): 1,239 s on 16 vCPUs (AMD EPYC).", "a core hole of a slab in VASP, in PBEsol and then r²SCAN and then HSE06, 4 runs (115 atoms): 532 to 1,282 s each on 16 vCPUs (AMD EPYC)."]}